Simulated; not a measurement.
{"formula": "B6P", "space_group": "R-3m", "property": "an insulator's quasiparticle gap, as photoemission measures it", "method": {"name": "G₀W₀, starting from the crystal as relaxed in r²SCAN", "program": "dft", "settings": {"start": "PBE"}, "as_run": ["G₀W₀ from PBE, by the DFT code, on the structure that r²SCAN relaxed in the DFT code, with the screening's full dependence on frequency and without spin–orbit coupling or phonons."], "by_quantity": ["band gap, least direct gap: G₀W₀ from PBE"], "in_general": "One step of many-body perturbation theory corrects a starting functional's band edges for screened exchange and correlation. Excitons, phonons and spin–orbit coupling, which usually lower absorption edges, are left out. Started from r²SCAN it averaged 0.1 eV above 24 simple solids' measured gaps, and started from HSE06 0.3, scattering by 0.2. From r²SCAN, shallow filled d levels left gaps too narrow, by 1.4 eV in CuCl and 0.5 in ZnO, probably partly because our basis is incomplete. The DFT code calculates the quasiparticle levels. Our own scripts extrapolate them in plane waves and k-points, interpolate the corrections onto the crystal's denser bands, and for heavy atoms may estimate spin–orbit coupling from its effect in r²SCAN.", "caveats": ["One step of GW depends on its start. From PBE it usually leaves gaps too narrow, most with shallow filled d levels, or where it more than doubles PBE's gap."]}, "notes": ["G₀W₀ from PBE, by the DFT code, on the structure that r²SCAN relaxed in the DFT code, with the screening's full dependence on frequency and without spin–orbit coupling or phonons."], "structure": {"cell": {"a": 5.98, "c": 11.829}, "sites": [["B", "18h", 0.1046, 0.8954, 0.3826], ["B", "18h", 0.1555, 0.8445, 0.5284], ["P", "6c", 0, 0, 0.0949]], "relaxed_in": "r²SCAN", "starting_structure": "a calculated one from the Materials Project"}, "values": {"band_gap_by_G₀W₀_from_PBE_in_eV": 3.27, "least_direct_gap_by_G₀W₀_from_PBE_in_eV": 3.5, "excess_of_the_least_direct_gap_over_the_band_gap_by_G₀W₀_from_PBE_in_eV": 0.24}, "notes_on_the_results": {"notes": ["Band gap by G₀W₀: 3.27 eV, indirect, from the zone-boundary point k = (0, 0, 1.5) to the zone-boundary point k = (0.5, 0, 0.5). The least direct gap is 3.50 eV, at the zone-boundary point k = (0.5, 0, 0.5). Here k is in the reciprocal axes of the conventional cell.", "In PBE, G₀W₀'s two edge states lie 2.51 eV apart. With bare exact exchange in place of PBE's exchange and correlation they would lie 8.3 eV apart, so screening takes back 5.0 eV. The quasiparticles' weights Z are 0.79 at the top and 0.81 at the bottom.", "Convergence: 64 k-points, with the screening and the empty bands cut off at 100 eV, give an unconverged 3.20 eV. Extrapolating the mesh, from 32 and 64 points, changes that by −0.01 eV. Extrapolating the basis, by runs with harder PAW files and cutoffs of up to 400 eV on a coarser mesh, and by a remainder that is fitted to higher cutoffs in small cells, changes it by +0.08 eV. The numerical error is about ±0.07 eV, mostly from the basis."], "on_the_method": {"caveats": ["The numerical error is about ±0.07 eV, mostly from the basis."], "uncertainty_of_the_calculation": {"band gap": "0.07 eV"}}}, "run_times": {"this_calculation": ["G₀W₀@PBE quasiparticle energies with their ground state, 5 runs (14 atoms): from 7 s (4 k-points, 300 bands, 100 eV screening cutoff) to 83 s (4×4×4 k-mesh, 300 bands, 100 eV screening cutoff) on 4 vCPUs (AMD EPYC), summing to 3.4 min.", "G₀W₀@PBE quasiparticle energies with their ground state (14 atoms, 4 k-points, 2,241 bands, 400 eV screening cutoff): 80 s on 16 vCPUs (AMD EPYC).", "r²SCAN single point with band energies (14 atoms, 80 k-points, bands at 8 k-points): 3 s on 4 vCPUs (AMD EPYC).", "Together these used 35 vCPU-minutes."]}}